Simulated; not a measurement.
{"step": "CH3N(C)CH* → CH3NC* + CH*", "face": "Ni(111)", "about": "Part of a network of reactions for the thermal atomic layer deposition of Ni on itself. The slab was cut from the crystal at rev-vdW-DF2's lattice (a = 3.497 Å), and is 6.1 Å thick, with its lowest 50% of atoms held. It's a magnet in rev-vdW-DF2, with up to 0.7 μB on an atom, and the learned potentials that proposed its structures take no spin. In rev-vdW-DF2's tests of this slab with Cl, CO and an adatom, a finer k-mesh than the energies' moved an energy of adsorption by up to 0.01 eV (0.8%), a wider cell (where the site was the same) by 0.007 eV (0.4%), and more held layers by 0.01 eV (0.6%), where the percentages are of those energies' mean size. r²SCAN+rVV10 makes the clean slab a stronger magnet than rev-vdW-DF2 does (0.81 μB an atom against 0.65), and can stand apart on it: counted from CH₄ and H₂, it puts a C atom 0.48 eV higher, against at most 0.13 on the pure metals without spin.", "method": "Plane-wave PAW DFT in our DFT code. rev-vdW-DF2 made the structures and vibrations, from starts that learned potentials proposed, and r²SCAN+rVV10, optB88-vdW and RPBE are single points on those structures. optB88-vdW is close kin to rev-vdW-DF2, so their agreement shows little, and RPBE has no dispersion, so it binds large fragments too weakly. A star marks what is adsorbed. Each fragment is alone in its cell on a clean face, where a film that grows is crowded and rough. Energies are electronic, with no zero-point energy unless they say so. The slab is Ni64, with its lowest 32 atoms held, in a cell of 0.85 nm² by 22.5 Å, with a dipole correction. Its k-mesh is 2×2 shifted for structures and 3×3 shifted for energies, which are extrapolated from a Gaussian smearing of 0.2 eV. Each energy had a search for lower electronic states. rev-vdW-DF2's also tested for a magnet, and the other methods have spin only where it found one. Wavenumbers are with the slab held still, so by the reduced mass the stretch of a bond to one of its atoms is too low, by up to about half where that atom is much the lighter. Reactants and products are each at their lowest found, and apart, from runs that aren't among those timed here. Atoms count as bonded within 1.22 times the sum of their covalent radii plus 0.1 Å, and hollows of different stacking aren't told apart.", "search": "The learned potential PET-MAD began 18 scans and 40 guesses with the bonds half made, and refined the lowest, which it also tried at 24 other places. Another learned potential climbed from 32 copies of the lowest tops. DFT tried 2 of the lowest paths, and a lower one may exist. Moves between sites and conformers are taken to be faster than the step. One calculator jumped between all these structures, which is the likely cause of any warning on its trajectory's energy.", "known_errors": ["Against 15 barriers of small molecules on Ru, Rh, Ir and NiAl, derived from measurements (three are those of functionals that match molecular beams, one of them RPBE), the mean absolute error was 0.41 eV (46% of the mean size) in rev-vdW-DF2, 0.50 (55%) in r²SCAN+rVV10, 0.35 (39%) in optB88-vdW and 0.16 (18%) in RPBE. On average rev-vdW-DF2 put the 7 from the gas 0.56 eV (77%) too low, the 5 splittings on the surface 0.29 eV (31%) too low and the 3 recombinations 0.28 eV (22%) too high. In rev-vdW-DF2, 29 differences between them of over 0.2 eV (0.87 on average) were 58% off, and 86% had the right sign. So rev-vdW-DF2 missed our pass mark (0.2 eV and 25%, with differences under 50% off and 85% right in sign). RPBE met it. Trends between faces are barely tested. No measured case had a halogen, a precursor or a large ligand, or was on Mo or a silicide.", "A random 162 steps were searched again on PET-MAD alone, about three times as hard and from another seed. In rev-vdW-DF2 its top was over 0.1 eV lower (about 14% of a typical barrier) in 24, and that much higher in 11. Only 10 of the lower ones were converged saddles that lead to the products, and those were at most 0.5 eV lower.", "As a test of the program alone, VASP made r²SCAN+rVV10 single points on the same structures for 1099 steps of smaller fragments without spin. Its barriers differed from our DFT code's by a mean 0.004 eV (0.6% of their mean size), and by at most 0.03."], "outcome": "The top is a saddle that was converged on DFT's forces, with a negative curvature along its mode. DFT relaxations from its two sides gave the structures before and after it. Those could stop at 0.05 eV/Å, so either may be a shelf and no true minimum.", "top_above_the_reactants_eV": {"rev-vdW-DF2": 0.42, "r²SCAN+rVV10": 0.44, "optB88-vdW": 0.42, "RPBE": 0.44, "range": "0.02 eV, 5% of their mean size (0.02 eV without RPBE)"}, "reaction_energy_eV": {"rev-vdW-DF2": -0.79, "r²SCAN+rVV10": -0.72, "optB88-vdW": -0.86, "RPBE": -1.06, "range": "0.34 eV, 40% of their mean size (0.14 eV without RPBE)", "signs": "agree"}, "rates": {"about": "By transition-state theory, at kT/h over the highest in free energy of the top and the two sides, with no tunnelling, diffusion or count of equivalent paths. Where two fragments meet, a constant is per site, and is to be multiplied by both coverages. The adsorbate's atoms vibrate harmonically on a rigid slab, with imaginary modes and those under 50 cm⁻¹ raised to that, which understates the entropy of what is loosely bound.", "°C": [200, 300, 400], "forward": {"rev-vdW-DF2_zero_point_change_to_the_top_eV": -0.06, "rev-vdW-DF2_prefactor_over_the_top_at_300_°C_per_s": "7.2e+12", "log10_rate_constant_per_s": {"rev-vdW-DF2": [9.0, 9.7, 10.2], "r²SCAN+rVV10": [8.8, 9.6, 10.1], "optB88-vdW": [9.0, 9.8, 10.3], "RPBE": [8.8, 9.5, 10.1], "range": [0.2, 0.3, 0.2], "range_without_RPBE": [0.2, 0.2, 0.2]}}, "backward": {"rev-vdW-DF2_zero_point_change_to_the_top_eV": 0.01, "rev-vdW-DF2_prefactor_over_the_top_at_300_°C_per_s": "3.8e+11", "log10_rate_constant_per_s": {"rev-vdW-DF2": [-1.3, 0.9, 2.5], "r²SCAN+rVV10": [-0.7, 1.4, 2.9], "optB88-vdW": [-2.0, 0.3, 2.0], "RPBE": [-4.4, -1.7, 0.3], "range": [3.7, 3.1, 2.6], "range_without_RPBE": [1.3, 1.1, 0.9]}}}, "in_rev-vdW-DF2": {"apart": {"CH3N(C)CH*": "C to 3 Ni (×2); N to 1 Ni", "CH*": "C to 3 Ni", "CH3NC*": "C to 3 Ni"}, "along_the_path": {"before": {"eV_against_the_top_on_the_structures_mesh": -0.41, "parting_N2–C3_Å": 1.42, "bonded": "C to 3 Ni (×2); N to 1 Ni"}, "top": {"eV_against_the_top_on_the_structures_mesh": 0.0, "parting_N2–C3_Å": 1.85, "bonded": "C to 3 Ni (×2); N to 1 Ni"}, "after": {"eV_against_the_top_on_the_structures_mesh": -1.07, "parting_N2–C3_Å": 3.21, "bonded": "C to 3 Ni (×2)"}}, "at_the_top": {"bonds_to_the_slab_Å": {"C1–Ni(s)": [1.83, 1.85, 1.99], "N2–Ni(s)": [2.1], "C3–Ni(s)": [1.84, 1.92, 1.98]}, "own_bonds_Å": {"C1–N2": 1.31, "N2–C3": 1.85, "C3–H4": 1.1, "N2–C5": 1.46, "C5–H6": 1.1, "C5–H7": 1.1, "C5–H8": 1.1}, "bader_charge_e": -0.65, "bader_charges_e": {"C1": 0.18, "N2": -1.04, "C3": -0.32, "H4": 0.08, "C5": 0.33, "H6": 0.04, "H7": 0.04, "H8": 0.04}, "work_function_eV": {"clean": 5.33, "with_it": 4.42}, "d_band_centre_of_the_bonded_atoms_when_clean_eV": -1.46, "moment_of_the_cell_μB": {"clean": 41.45, "with_it": 38.81}, "largest_move_of_a_slab_atom_Å": 0.13, "wavenumbers_cm-1": "431i 82 110 166 267 289 321 389 431 546 573 588 908 997 1067 1107 1340 1411 1421 1438 2918 2973 2995 3030", "structure_Å": "C1 0.00 0.00 1.24; N2 -0.75 0.68 2.08; C3 -1.25 2.30 1.35; H4 -1.46 2.75 2.33; C5 -1.57 0.11 3.14; H6 -0.92 -0.16 3.99; H7 -2.31 0.86 3.46; H8 -2.10 -0.79 2.78; Ni(s) -0.06 -1.43 0.10; Ni(s) -1.42 0.78 0.09; Ni(s) 1.20 0.73 0.05; Ni(s) -2.58 2.90 0.10; Ni(s) -0.06 2.92 0.08"}}, "run_times": ["a search for a fragment's poses with the learned potential PET-MAD (72 atoms): 904 s on 16 vCPUs (Intel Xeon).", "a search for a step's saddles with the learned potential PET-MAD (72 atoms): 1,307 s on 16 vCPUs (Intel Xeon).", "rev-vdW-DF2 search for a saddle and its ends in our DFT code, with the learned potential PET-MAD choosing the steps (72 atoms): 1,330 s on 16 vCPUs (AMD EPYC).", "rev-vdW-DF2 relaxation of a slab in our DFT code (64 atoms): 78 s on 16 vCPUs (AMD EPYC).", "rev-vdW-DF2 single point on a slab in our DFT code, with a search for lower electronic states, 3 runs (64 to 72 atoms): 145 to 168 s each on 16 vCPUs (AMD EPYC, Intel Xeon).", "r²SCAN+rVV10 single point on a slab in our DFT code, with a search for lower electronic states, 2 runs (64 to 72 atoms): 550 to 602 s each on 16 vCPUs (Intel Xeon).", "optB88-vdW single point on a slab in our DFT code, with a search for lower electronic states, 2 runs (64 to 72 atoms): 158 to 525 s each on 16 vCPUs (AMD EPYC, Intel Xeon).", "RPBE single point on a slab in our DFT code, with a search for lower electronic states, 2 runs (64 to 72 atoms): 316 to 492 s each on 16 vCPUs (Intel Xeon).", "searches for saddles and their ends with a learned potential, and not DFT (72 atoms): 20 s on one shared H100.", "rev-vdW-DF2 force constants of an adsorbate by finite differences in our DFT code, 2 runs (72 atoms): 598 to 970 s each on 16 vCPUs (Intel Xeon)."]}